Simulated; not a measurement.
{"formula": "Cu2ZnGeS4", "space_group": "Pmn2_1", "property": "band gap under pressure", "method": {"name": "r²SCAN, from cells of slightly less and more volume with the shape and atoms relaxed, at 0 K", "program": "dft", "known_error": "In our tests of r²SCAN on nine mostly stiff crystals without moments, the gap's dE/d ln V was on average 1.0 eV from the measured one and its dE/dP 7 meV per GPa, though a soft crystal's error per GPa can be many times that."}, "notes": ["The remaining notes are on the crystal's structure and ground state.", "A real form can lie above another if it is made at high pressure or temperature. DFT can also misrank two forms, as r²SCAN puts rutile above anatase, and hcp Co above bcc.", "r²SCAN puts Cu's and Ag's filled d levels too high, so such a compound's gap is typically 0.6 to 1.1 eV too narrow, and can close."], "caution": "The crystal's structure or ground state is in some doubt; see the notes after the results.", "structure": {"cell": {"a": 7.414, "b": 6.48, "c": 6.171}, "sites": [["Cu", "4b", 0.2493, 0.1699, 0], ["Zn", "2a", 0, 0.3437, 0.4921], ["Ge", "2a", 0, 0.6671, 0.9923], ["S", "2a", 0, 0.3409, 0.872], ["S", "2a", 0, 0.6781, 0.3569], ["S", "4b", 0.244, 0.8378, 0.8684]], "relaxed_in": "r²SCAN", "starting_structure": "a calculated one from the Materials Project"}, "values": {"gap_slope_with_pressure_meV_per_GPa": 52.7, "gap_slope_with_log_volume_eV": -4.33, "least_direct_gap_slope_with_log_volume_eV": -4.33, "hydrostatic_bulk_modulus_GPa": 82.1}, "ground_state": {"method": "r²SCAN", "program": "dft", "energy_above_hull_meV_per_atom": 6, "band_gap_eV": 0.91, "magnetic_order": "none"}, "notes_on_the_results": {"notes": ["With 2% less and more volume (steps of 0.02 in ln V), and the shape and atoms relaxed, the pressure changes by +1.72 and −1.56 GPa, which is a bulk modulus of 82.1 GPa. Each 1% of volume changes a by 0.36%, b by 0.35% and c by 0.29%.", "The r²SCAN gap changes by +87 meV when squeezed and by −86 meV when stretched, so dE/d ln V is −4.33 eV and dE/dP is 52.7 meV per GPa.", "The gap stays direct, so the least direct gap has nearly the same slope.", "The remaining notes are on the crystal's structure and ground state.", "The crystal lies 6 meV per atom above another structure of this formula, one from our own calculations in space group I-4."]}, "run_times": {"this_property": ["r²SCAN relaxation in a fixed cell, 6 runs (16 atoms, 150 k-points): from 23 s (2 steps) to 82 s (4 steps) on 16 vCPUs, summing to 4.1 min.", "r²SCAN single point with band energies, 3 runs (16 atoms, 96 k-points, bands at 47 k-points): 11 to 15 s each on 16 vCPUs (AMD EPYC), summing to 38 s.", "Together these used 75 vCPU-minutes."]}}